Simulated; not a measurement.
{"formula": "Zr6CuZn5", "space_group": "Immm", "property": "Bader charges", "method": {"name": "r²SCAN, with Bader's analysis of the density", "program": "our DFT code", "known_error": "In our tests on over 100 crystals, our DFT code's and VASP's mean charges of an element differed by 0.01 e in the median, and by about 0.3 e at most, in perchlorates, where our DFT code's match a calculation with all the electrons."}, "notes": ["A Bader charge is not an oxidation state: in a salt it's usually smaller, and in an alloy it also counts how the atoms share the space.", "Our own script averages the atoms' charges, and gives any maximum of the density on a bond between two like atoms of a non-metal or metalloid to those atoms.", "Electrons between the atoms, as in an electride, count as an atom's unless the density has a maximum there."], "structure": {"cell": {"a": 4.687, "b": 6.624, "c": 14.061}, "sites": [["Zr", "4g", 0, 0.2466, 0], ["Zr", "8l", 0, 0.2518, 0.3347], ["Cu", "2b", 0, 0.5, 0.5], ["Zn", "2c", 0.5, 0.5, 0], ["Zn", "4i", 0, 0, 0.1675], ["Zn", "4j", 0.5, 0, 0.3331]], "relaxed_in": "r²SCAN", "starting_structure": "a calculated one from the Alexandria database"}, "values": {"mean_charges_e": {"Zr": 1.12, "Cu": -1.18, "Zn": -1.11}, "mean_basin_volumes_Å3": {"Zr": 16.7, "Cu": 19.0, "Zn": 19.8}}, "ground_state": {"method": "r²SCAN", "program": "our DFT code", "energy_above_hull_meV_per_atom": 19, "magnetic_order": "none"}, "run_times": {"this_property": ["Our DFT code, r²SCAN single point with Bader charges (12 atoms, 432 k-points): 16 s on 16 vCPUs (AMD EPYC)."]}}